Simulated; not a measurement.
{"material": "amorphous Hf₇₂Sr₂₈ oxynitride with 18% N", "nominal_atomic_percent": {"Hf": 27.93, "N": 11.02, "O": 50.19, "Sr": 10.86}, "how_its_cells_were_made": "The learned potential PET-MAD-S 1.6 cooled 6 melts of about 100 atoms (starting temperature 4500 K) at 99 K/ps, with its pressure corrected to DFT's, to 45% of their starting temperature, and then to 300 K in a few ps. VASP, in r²SCAN+rVV10 without spin, then relaxed each glass's atoms and volume at 0 K. Springs kept the hot anions from pairing. So fast a quench leaves more disorder than a real glass has, and the composition may really crystallise or unmix.", "cell": "Number 5 of 6. One cell's values scatter about the glass's.", "atoms_in_the_cell": {"Hf": 29, "N": 12, "O": 51, "Sr": 11}, "structure": {"method": "A learned potential's quench, last relaxed in r²SCAN+rVV10 by our DFT code.", "cubic_cell_side_angstrom": 11.376, "positions_angstrom": {"Hf": [[3.0, 3.77, 6.0], [2.62, 0.49, 5.52], [1.11, 1.85, 1.18], [3.92, 2.07, 3.11], [5.71, 5.18, 6.22], [10.17, 7.75, 7.51], [9.64, 3.53, 1.29], [3.88, 5.01, 8.82], [9.67, 1.8, 10.0], [3.41, 9.36, 3.81], [5.65, 2.11, 6.41], [7.0, 4.29, 10.4], [7.13, 8.12, 6.17], [3.93, 3.86, 0.38], [8.28, 10.47, 0.06], [0.08, 2.06, 4.48], [10.1, 0.04, 2.36], [3.49, 6.28, 3.35], [6.57, 7.68, 9.15], [6.75, 2.11, 1.43], [8.8, 8.78, 3.5], [0.16, 9.56, 5.3], [6.0, 11.0, 4.18], [3.07, 8.31, 10.11], [4.47, 10.56, 7.89], [6.44, 1.0, 9.78], [0.82, 5.48, 1.84], [0.78, 9.06, 1.57], [8.37, 2.35, 4.67]], "N": [[8.18, 8.09, 7.87], [10.76, 9.43, 3.28], [2.4, 8.28, 2.49], [10.05, 3.3, 5.23], [7.01, 3.55, 5.84], [5.73, 1.08, 2.82], [4.09, 5.08, 4.94], [4.55, 3.6, 7.39], [5.37, 6.3, 7.93], [7.68, 4.12, 0.81], [4.05, 2.08, 5.15], [8.4, 0.1, 9.67]], "O": [[5.79, 9.05, 7.55], [5.09, 3.44, 2.07], [9.81, 3.78, 10.54], [5.11, 6.3, 2.31], [6.04, 0.69, 7.81], [7.63, 6.1, 9.88], [7.67, 2.69, 9.26], [8.26, 10.41, 2.29], [10.36, 1.83, 8.2], [3.13, 1.92, 0.99], [0.23, 1.33, 10.7], [8.2, 7.41, 2.28], [10.78, 2.06, 2.41], [7.38, 9.62, 4.83], [5.69, 2.54, 10.99], [0.29, 7.16, 0.88], [8.14, 2.88, 2.83], [2.81, 3.68, 10.06], [1.79, 2.48, 3.23], [10.2, 9.87, 0.45], [6.55, 0.21, 0.35], [0.72, 11.27, 1.74], [5.19, 9.68, 2.85], [10.39, 5.77, 7.45], [0.47, 3.77, 0.79], [2.16, 4.87, 7.52], [10.2, 5.12, 2.36], [4.06, 7.74, 4.7], [9.21, 7.91, 5.32], [2.89, 0.43, 7.5], [5.07, 5.03, 10.56], [10.95, 7.82, 9.33], [4.96, 8.26, 10.49], [1.42, 5.68, 3.71], [3.21, 0.09, 3.45], [2.19, 9.7, 5.44], [7.57, 8.74, 10.81], [8.98, 1.33, 0.78], [9.65, 0.73, 4.23], [7.14, 0.87, 5.43], [1.91, 9.51, 11.21], [4.73, 11.17, 9.78], [6.88, 6.44, 5.2], [0.63, 0.2, 5.07], [0.42, 7.71, 6.05], [2.81, 5.16, 1.44], [10.63, 9.86, 7.09], [2.6, 6.54, 9.51], [4.62, 10.78, 5.66], [2.99, 9.19, 8.39], [1.49, 2.36, 6.0]], "Sr": [[0.46, 5.45, 9.43], [8.58, 11.13, 7.18], [9.35, 7.15, 0.01], [7.04, 5.22, 3.02], [10.69, 5.78, 4.91], [6.03, 8.09, 1.3], [1.51, 2.13, 8.57], [2.73, 7.41, 6.69], [9.07, 3.88, 7.5], [0.08, 10.18, 9.62], [4.16, 11.02, 0.81]]}}, "density": {"method": "The volume that VASP's r²SCAN+rVV10 gave after the learned potential's quench.", "known_error": "It was 4% from the measured density (root mean square) in 45 oxide glasses and dense films.", "g_per_cm3": 8.04}, "thermal_conductivity": {"method": "Calculated by the harmonic theory of Allen and Feldman, in r²SCAN+rVV10 without spin, by our plane-wave PAW DFT code. That relaxed the cell's atoms again at its volume, to 0.003 eV/Å, and found its force constants by perturbation theory, at 500 eV and Γ. They were interpolated to 4×4×4 wavevectors, with the long-ranged forces of the Born charges. A mode's diffusivity sums its couplings to the others by the heat flux, and we gave that sum's delta function a Gaussian's standard deviation of 0.95 meV, which is four spacings of the lower half of the modes. The modes have Bose–Einstein statistics, and the structure is frozen at every temperature. Anharmonicity, the long free paths of sound waves, any electrons' heat and a film's interfaces are left out.", "known_error": "It usually reads low, and it failed its check on films. For about 55 bulk oxide glasses at room temperature, it gave a median 0.8 of the measured value, and 0.65 to 1.1 for eight in ten. About a quarter of those were measured as diffusivities, which we multiplied by our own heat capacities. For 19 oxide and nitride films the median was 0.8 too, but that range was 0.5 to 1.6, and it predicted the changes between one laboratory's films no better than assuming none. In–Zn and In–Ga–Zn oxides read 0.45 to 0.75, and no oxide of Hf or Zr could be checked. Other temperatures are nearly unchecked, and the cold values can be much lower still, as Si₃N₄'s was at 100 K.", "at_300_k_w_per_m_k": 0.707, "along_x_y_and_z_at_300_k_w_per_m_k": [0.726, 0.698, 0.697], "by_temperature_w_per_m_k": {"100 K": 0.402, "150 K": 0.521, "200 K": 0.606, "250 K": 0.665, "300 K": 0.707, "400 K": 0.759, "500 K": 0.787, "600 K": 0.803}}, "dielectric_response": {"method": "Perturbation theory in r²SCAN+rVV10 by our DFT code, on a shifted 2×2×2 mesh, with the ions' part from the harmonic modes at Γ. One soft mode can dominate that part in a cell.", "known_error": "These weren't themselves checked against measurements. In 356 oxide cells both constants were a median 2% above those of a method in VASP, whose static constant erred by about 25% against measured oxides. That one was 1.6 to 1.8 times too high for five of nine films with much La or Zr, and only 0.4 to 0.6 of the four highest measured constants, those of Nb₂O₅, SrTa₂O₆, LaLuO₃ and a bismuth borate.", "electronic_dielectric_constant": 4.35, "static_dielectric_constant": 17.4, "mean_born_charges_e": {"Hf": 4.52, "N": -2.95, "O": -2.44, "Sr": 2.62}}, "run_times": ["r²SCAN+rVV10 relaxation, perturbation theory with a field and Allen–Feldman sums in our DFT code (103 atoms): 966 s on 16 vCPUs (AMD EPYC)."]}